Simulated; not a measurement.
{"formula": "Ho3Si3O10F", "space_group": "P2_1/c", "property": "band gap", "method": {"name": "HSE06, without phonons or spin–orbit coupling", "program": "our DFT code"}, "notes": ["Real 4f levels can lie within the gap, and absorb light below it.", "Coordinates of k are in the reciprocal axes of the conventional cell.", "The remaining notes are on the crystal's structure and ground state.", "Ho is calculated as trivalent, with its 4f electrons held in the core, so their moment and levels are left out. Its PAW file is pslibrary's, regenerated with an added f projector that was set by agreement with VASP."], "structure": {"cell": {"a": 7.293, "b": 11.09, "c": 11.866, "beta": 120.29}, "sites": [["Ho", "4e", 0.0959, 0.2281, 0.1889], ["Ho", "4e", 0.244, 0.0318, 0.9813], ["Ho", "4e", 0.3053, 0.0982, 0.5042], ["Si", "4e", 0.214, 0.5367, 0.2082], ["Si", "4e", 0.2158, 0.587, 0.7409], ["Si", "4e", 0.3778, 0.7444, 0.1099], ["O", "4e", 0.0052, 0.6043, 0.1919], ["O", "4e", 0.0133, 0.1446, 0.8033], ["O", "4e", 0.1501, 0.0243, 0.1373], ["O", "4e", 0.1541, 0.0904, 0.6292], ["O", "4e", 0.2133, 0.68, 0.4824], ["O", "4e", 0.3031, 0.6074, 0.1217], ["O", "4e", 0.3503, 0.5505, 0.8926], ["O", "4e", 0.3874, 0.6787, 0.7318], ["O", "4e", 0.3971, 0.5213, 0.3617], ["O", "4e", 0.3957, 0.2265, 0.381], ["F", "4e", 0.2561, 0.2146, 0.0604]], "relaxed_in": "r²SCAN", "starting_structure": "a measured one from the Crystallography Open Database"}, "values": {"band_gap_eV": 7.02, "gap_type": "indirect, but nearly direct", "valence_top_at": "zone-boundary point k = (0.5, 0, 0)", "conduction_bottom_at": "Γ", "least_direct_gap_eV": 7.04, "least_direct_gap_at": "Γ"}, "ground_state": {"method": "r²SCAN", "program": "our DFT code", "energy_above_hull_meV_per_atom": 0, "band_gap_eV": 5.92, "magnetic_order_without_4f_moments": "none"}, "notes_on_the_results": {"on_the_method": {"known_error": "In our tests on 19 crystals other than halides to which it gave over 6 eV, HSE06 missed the measured gap, mostly an edge of absorption, by 0.65 eV on average, and was usually too narrow."}}, "run_times": {"this_property": ["Our DFT code, HSE06 single point with band energies (68 atoms, 8 k-points, bands at 5 k-points): 10 min on 32 vCPUs (AMD EPYC)."]}}